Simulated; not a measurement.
{"formula": "CoMnRuO6", "space_group": "P4_2nm", "property": "plasma frequency and Fermi velocity", "method": {"name": "r²SCAN+U (U = 2.3 eV on Co and 1.7 eV on Mn)", "program": "The DFT code and BoltzTraP2 26.3.1", "known_error": "In our tests on 28 metals, its plasma frequencies missed the measured ones by 13% in the median and were mostly too high, most of all in the magnets Fe and FeSn, at 1.7 and 2.6 times the measured."}, "notes": ["BoltzTraP2 interpolated the bands from 288 irreducible k-points. The sums over the Fermi surface are at 300 K, without spin–orbit coupling. The plasma frequency is Drude's, unscreened. All electrons are taken to have one mean free path λ, which isn't calculated. Correlations that make electrons heavier are left out.", "These figures depend on the U, and this method can leave a real Mott insulator metallic.", "These are the figures of the magnetic order that is given, and can change much with that order.", "The remaining notes are on the crystal's structure and ground state.", "r²SCAN+U can choose the wrong magnetic order, or give one to a crystal that really has none."], "caution": "Some of these results are doubtful; see the notes after them.", "structure": {"cell": {"a": 4.399, "c": 8.8}, "sites": [["Co", "2a", 0, 0, 0], ["Mn", "2a", 0, 0, 0.3343], ["Ru", "2a", 0, 0, 0.6661], ["O", "4c", 0.1942, 0.1942, 0.1665], ["O", "4c", 0.1961, 0.1961, 0.8364], ["O", "4c", 0.1977, 0.1977, 0.496]], "relaxed_in": "r²SCAN+U (U = 2.3 eV on Co and 1.7 eV on Mn)", "starting_structure": "a calculated one from the Alexandria database"}, "values": {"plasma_frequency_eV": 0.37, "rms_fermi_velocity_1e5_m_per_s": 0.8, "resistivity_times_mean_free_path_1e-16_ohm_m2": 316, "lowest_plasma_frequency_eV": 0.35, "highest_plasma_frequency_eV": 0.38, "resistivity_times_mean_free_path_along_best_axis_1e-16_ohm_m2": 309, "resistivity_times_mean_free_path_along_worst_axis_1e-16_ohm_m2": 331, "spin_polarisation_of_current_percent": -86}, "ground_state": {"method": "r²SCAN+U", "program": "dft", "energy_above_hull_meV_per_atom": 25, "magnetic_order": "ferrimagnetic"}, "notes_on_the_results": {"notes": ["The plasma frequency is 0.38 eV in the ab plane and 0.35 along c, with a root mean square of 0.37.", "The resistivity times λ is 309 × 10⁻¹⁶ Ω m² in the ab plane and 331 along c, with a harmonic mean of 316.", "The mean plasma frequency is 0.10 eV for the majority spin and 0.36 eV for the minority spin, which add in squares. In these sums the two spins have 0.01 and 0.07 states per eV and atom, with root-mean-square velocities of 0.76 and 0.81 × 10⁵ m/s. With one relaxation time, the current's spin polarisation is 86%, in favour of the minority spin.", "In this method it has few carriers, whose number rests on a slight overlap of the bands, so these figures are only rough.", "The remaining notes are on the crystal's structure and ground state.", "The crystal comes out as a metal with its U, which suits insulators: a U favours moments, and an order of charges or orbitals that would open a gap can be missed.", "The ground state leaves out spin–orbit coupling, which is strong on Ru, and can change or remove the moments, and with them the order and any gap."]}, "run_times": {"this_property": ["r²SCAN+U single point with band energies, 5 runs (18 atoms, 512 k-points, spin-polarised): from 27 s (bands at 56 k-points) to 92 s (bands at 320 k-points) on 16 vCPUs (AMD EPYC), summing to 5.0 min.", "BoltzTraP2, band interpolation and Boltzmann transport, 3 runs (18 atoms): from 3 s (10 bands, 56 irreducible k-points) to 4 s (10 bands, 288 irreducible k-points) on 4 vCPUs (AMD EPYC), summing to 10 s.", "Together these used 81 vCPU-minutes."]}}